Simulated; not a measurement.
{"formula": "FrTlI2", "space_group": "R-3m", "property": "band gap", "method": {"name": "HSE06, without phonons or spin–orbit coupling, but for the values that name the coupling", "program": "dft", "known_error": "In our tests on ten halides of Tl or Pb, HSE06 without spin–orbit coupling missed the measured gap by 0.3 eV on average, either way."}, "notes": ["HSE06's band edges were sought on its k-mesh, at points where the ground state's bands lie at or near their edges, and where its own levels pointed to a narrower gap. So a place that symmetry doesn't fix is usually taken from those bands, and is only rough.", "The change that spin–orbit coupling makes to the gap is from HSE06 made self-consistent with it.", "In our tests on five halides of Tl or Pb, HSE06's gap with the coupling was 0.4 to 1.0 eV narrower than the measured one.", "Coordinates of k are in the reciprocal axes of the conventional cell.", "The remaining notes are on the crystal's structure and ground state.", "Nearly all the compounds of Fr from which the hull is built are copies of like elements' compounds, so a missing competing phase is likelier than usual."], "values": {"band_gap_eV": 3.65, "gap_type": "indirect", "valence_top_at": "near k = (0.25, 0.25, 1.5)", "conduction_bottom_at": "zone-boundary point k = (0, 0, 1.5)", "least_direct_gap_eV": 3.86, "least_direct_gap_at": "zone-boundary point k = (0, 0, 1.5)", "band_gap_with_spin_orbit_eV": 3.34, "least_direct_gap_with_spin_orbit_eV": 3.46}, "structure": {"cell": {"a": 5.172, "c": 25.951}, "sites": [["Fr", "3a", 0, 0, 0], ["Tl", "3b", 0, 0, 0.5], ["I", "6c", 0, 0, 0.2391]], "relaxed_in": "r²SCAN+rVV10", "starting_structure": "a guess, made by putting other elements into another crystal's structure, with its cell estimated from like compounds, by learned potentials and a fit to DFT's volumes"}, "ground_state": {"method": "r²SCAN+rVV10", "program": "dft", "energy_above_hull_meV_per_atom": 53, "band_gap_eV": 3.21, "band_gap_with_spin_orbit_eV": 2.9, "magnetic_order": "none"}, "run_times": {"this_property": ["HSE06 single point with band energies, 2 runs (4 atoms): 8 s (25 k-points, bands at 3 k-points) and 15 s (32 k-points, bands at 1 k-point) on 16 vCPUs (Intel Xeon).", "HSE06+SOC single point with band energies (4 atoms, 25 k-points, bands at 3 k-points): 3.1 min on 32 vCPUs (Intel Xeon).", "Together these used 1.7 vCPU-hours."]}}